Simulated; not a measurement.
{"material": "PdZn on SiGe(110)", "family": "metallic compounds on silicon and germanium", "design": {"semiconductor": "SiGe", "face": "(110)", "contact": "PdZn"}, "name": "PdZn on SiGe(110)", "semiconductor": "SiGe", "semiconductor_face": "(110)", "contact": "PdZn", "contact_structure": "relaxed from COD 1538775", "contact_space_group": "P4/mmm", "spin": "none, so any magnetic order is left out", "terminating_element": null, "segregated_element": null, "method": "Periodic cells of alternating semiconductor and contact, each with two interfaces and its own orientation of the contact, which takes the strain. The learned potential PET-MAD chose each cell's endings and arrangement. Our DFT code then relaxed all but the semiconductor's middle in r²SCAN (PAW, 480 eV). A barrier joins r²SCAN's Fermi level to the bulk's HSE06 band edges through the electrostatic potential in that middle, with spin–orbit coupling in the valence edge. It and the interface energy are means of the cell's two interfaces. The interface energy is against the bulk semiconductor and the strained contact, whose strain energy is the learned potential's, at the chemical potentials given, which are in the middle of any range that is left free, and against the pure element for any added atoms. That with no reservoir has each cell at the potentials that favour it least, of those that the two crystals allow. A relaxation has settled once its forces are under 0.12 eV/Å and the next step promises under 0.03 eV, or once they are under 0.35 eV/Å and two steps have gained under 0.03 eV.", "check_against_measurements": {"summary": "This method failed its comparison with measurements on such contacts. Against published barriers of 12 compound contacts on Si and Ge, half of them sputtered nitrides and most with one reading, it was 0.30 eV off (root mean square). The difference between two contacts was 0.36 eV off, which is worse than the 0.26 eV of predicting none, and had the right sign in only 7 of 18 pairs that differ by 0.2 eV or more. Three of the nitrides, including the worst miss, had an amorphous layer at the interface, which the calculation lacks, but it fails without them too. SiGe and interface energies are unchecked. So these values are this method's, and aren't known to be a real contact's.", "properties": {}}, "notes": ["every interface is clean and at 0 K; the search lets the outer 3 to 4 Å of each crystal mix, which for a reactive metal can take up most or all of the contact, as that may be only 11 Å thick", "the search is short and can miss the lowest arrangement, and the barriers have no image lowering or band bending", "the k-mesh is shifted to leave out the zone's centre, so states at a band's very edge aren't sampled; a negative barrier means that the Fermi level lies in the band, and its size is rough", "VASP supplied the band edges' small steps from the k-mesh to the true extrema, and the spin–orbit shift", "SiGe is an ordered crystal, which stands for the alloy with equal parts"], "caution": "Some of these results are doubtful; see the notes after them.", "electron_barrier_eV": 0.69, "hole_barrier_eV": 0.34, "hse06_band_gap_eV": 1.03, "interface_energy_J_per_m2": 0.68, "interface_energy_with_no_reservoir_J_per_m2": 1.3, "values_are": "means over the cells", "cells_without_a_result": 0, "barrier_standard_error_eV": 0.07, "barrier_standard_error_is": "from the 0.14 eV by which such a contact's cells usually scatter", "chemical_potentials_against_the_elements_eV": {"Si": 0.01, "Ge": 0.01, "Pd": -0.6, "Zn": -0.6}, "cells": [{"contact_face": "(100)", "contact_strains_percent": [4.7, -4.5], "area_angstrom2": 87.0, "formula": "Ge52Pd45Si52Zn36", "electron_barrier_eV": 0.62, "hole_barrier_eV": 0.41, "interface_energy_J_per_m2": 0.57, "k_mesh": [4, 4, 1], "largest_force_eV_per_angstrom": 0.042, "relaxation_settled": true, "thickest_mixed_layer_angstrom": 0.0, "contact_atoms": 81, "contact_atoms_over_3.6_angstrom_from_the_semiconductors": 45, "structure_from_the_learned_potential": {"lattice_angstrom": [[7.841, 5.545, 0.0], [-7.841, 5.545, 0.0], [0.864, 4.297, 38.643]], "species": ["Pd", "Pd", "Pd", "Pd", "Pd", "Pd", "Pd", "Pd", "Pd", "Zn", "Zn", "Zn", "Zn", "Zn", "Zn", "Zn", "Zn", "Zn", "Pd", "Pd", "Pd", "Pd", "Pd", "Pd", "Pd", "Pd", "Pd", "Si", "Si", "Si", "Ge", "Ge", "Ge", "Si", "Ge", "Ge", "Si", "Ge", "Ge", "Ge", "Si", "Si", "Si", "Si", "Si", "Si", "Ge", "Ge", "Ge", "Si", "Ge", "Si", "Si", "Si", "Si", "Ge", "Ge", "Ge", "Ge", "Si", "Si", "Si", "Si", "Ge", "Ge", "Ge", "Ge", "Si", "Si", "Si", "Si", "Ge", "Ge", "Ge", "Ge", "Si", "Si", "Si", "Si", "Ge", "Ge", "Ge", "Ge", "Si", "Si", "Si", "Si", "Ge", "Ge", "Ge", "Ge", "Si", "Si", "Si", "Si", "Ge", "Ge", "Ge", "Ge", "Si", "Si", "Si", "Si", "Ge", "Ge", "Ge", "Ge", "Ge", "Si", "Ge", "Ge", "Ge", "Si", "Si", "Si", "Si", "Si", "Si", "Ge", "Ge", "Ge", "Si", "Ge", "Ge", "Si", "Ge", "Ge", "Ge", "Si", "Si", "Si", "Pd", "Pd", "Pd", "Pd", "Pd", "Pd", "Pd", "Pd", "Pd", "Zn", "Zn", "Zn", "Zn", "Zn", "Zn", "Zn", "Zn", "Zn", "Pd", "Pd", "Pd", "Pd", "Pd", "Pd", "Pd", "Pd", "Pd", "Zn", "Zn", "Zn", "Zn", "Zn", "Zn", "Zn", "Zn", "Zn", "Pd", "Pd", "Pd", "Pd", "Pd", "Pd", "Pd", "Pd", "Pd", "Zn", "Zn", "Zn", "Zn", "Zn", "Zn", "Zn", "Zn", "Zn"], "cartesian_positions_angstrom": [[-2.91, 6.169, -16.439], [4.042, 7.4, -16.44], [5.808, 4.944, -16.439], [-0.293, 7.961, -16.432], [-5.552, 4.373, -16.423], [1.458, 5.513, -16.379], [0.555, 1.266, -16.371], [-1.172, 3.712, -16.351], [3.164, 3.073, -16.344], [1.896, 7.737, -15.038], [-2.408, 8.359, -15.029], [-3.439, 4.007, -15.014], [0.097, 10.135, -15.011], [-1.701, 1.521, -14.969], [3.703, 5.266, -14.964], [-0.65, 5.815, -14.848], [-5.153, 6.493, -14.839], [0.993, 3.395, -14.792], [-2.873, 6.21, -13.628], [-5.606, 4.243, -13.406], [1.638, 5.724, -13.408], [0.366, 1.115, -13.387], [-0.256, 8.031, -13.383], [-1.476, 3.651, -13.328], [3.424, 3.086, -13.32], [3.994, 7.479, -13.234], [5.856, 4.844, -13.209], [-2.335, 8.018, -12.162], [-1.682, 1.593, -12.177], [1.815, 7.76, -12.101], [-3.523, 4.426, -12.046], [3.66, 5.149, -12.03], [0.206, 10.115, -11.946], [1.659, 2.438, -11.878], [0.288, 4.393, -11.779], [-2.018, 7.04, -9.906], [-3.849, 5.48, -9.861], [-5.848, 6.839, -9.794], [5.951, 6.852, -9.8], [1.922, 7.076, -9.768], [-0.023, 5.667, -9.789], [3.863, 5.665, -9.726], [0.045, 10.984, -9.706], [1.953, 2.757, -7.881], [-1.918, 2.78, -7.896], [-1.991, 8.319, -7.874], [0.012, 4.195, -7.876], [3.892, 4.154, -7.858], [-3.879, 4.158, -7.861], [1.975, 8.367, -7.796], [-0.01, 9.656, -7.759], [-3.915, 5.544, -5.89], [-0.006, 0.018, -5.861], [-0.0, 5.546, -5.885], [3.928, 5.543, -5.887], [1.971, 6.922, -5.876], [-1.965, 6.934, -5.896], [5.885, 6.946, -5.904], [-5.877, 6.938, -5.892], [-1.96, 8.317, -3.921], [1.96, 2.772, -3.921], [1.96, 8.317, -3.921], [-1.96, 2.772, -3.921], [-3.921, 4.158, -3.921], [0.0, 9.703, -3.921], [0.0, 4.158, -3.921], [3.921, 4.158, -3.921], [0.0, 0.0, -1.96], [3.921, 5.545, -1.96], [-3.921, 5.545, -1.96], [0.0, 5.545, -1.96], [-1.96, 6.931, -1.96], [-5.881, 6.931, -1.96], [1.96, 6.931, -1.96], [5.881, 6.931, -1.96], [1.96, 2.772, 0.0], [-1.96, 2.772, 0.0], [-1.96, 8.317, 0.0], [1.96, 8.317, 0.0], [0.0, 9.703, 0.0], [3.921, 4.158, 0.0], [-3.921, 4.158, 0.0], [0.0, 4.158, 0.0], [3.921, 5.545, 1.96], [0.0, 5.545, 1.96], [-7.841, 5.545, 1.96], [-3.921, 5.545, 1.96], [-5.881, 6.931, 1.96], [5.881, 6.931, 1.96], [-1.96, 6.931, 1.96], [1.96, 6.931, 1.96], [-1.96, 2.772, 3.921], [1.96, 8.317, 3.921], [1.96, 2.772, 3.921], [-1.96, 8.317, 3.921], [3.921, 4.158, 3.921], [0.0, 4.158, 3.921], [0.0, 9.703, 3.921], [-3.921, 4.158, 3.921], [-0.006, 5.544, 5.885], [-3.919, 5.541, 5.89], [3.922, 5.54, 5.889], [-0.011, 0.016, 5.861], [5.879, 6.944, 5.904], [1.966, 6.919, 5.874], [-5.882, 6.936, 5.892], [-1.971, 6.932, 5.895], [-0.019, 9.649, 7.755], [1.966, 8.36, 7.794], [3.882, 4.148, 7.856], [-3.888, 4.151, 7.858], [0.002, 4.189, 7.874], [-2.001, 8.314, 7.873], [-1.927, 2.774, 7.897], [1.943, 2.75, 7.881], [0.034, 10.974, 9.704], [3.85, 5.657, 9.725], [-0.037, 5.657, 9.787], [1.909, 7.066, 9.766], [5.939, 6.84, 9.797], [-5.861, 6.831, 9.795], [-3.863, 5.47, 9.858], [-2.032, 7.029, 9.901], [0.273, 4.385, 11.78], [1.645, 2.427, 11.88], [0.196, 10.097, 11.94], [3.659, 5.151, 12.033], [-3.534, 4.413, 12.043], [1.795, 7.758, 12.096], [-2.351, 8.007, 12.155], [-1.698, 1.575, 12.175], [5.853, 4.814, 13.209], [3.975, 7.493, 13.223], [3.41, 3.083, 13.321], [-1.486, 3.636, 13.33], [0.352, 1.101, 13.386], [-0.274, 8.003, 13.385], [1.63, 5.716, 13.403], [-5.619, 4.247, 13.41], [-2.883, 6.201, 13.621], [0.984, 3.382, 14.78], [-5.164, 6.489, 14.835], [-0.66, 5.795, 14.841], [3.695, 5.26, 14.956], [-1.719, 1.505, 14.962], [0.085, 10.12, 15.005], [-3.45, 3.998, 15.01], [1.885, 7.729, 15.031], [-2.424, 8.345, 15.027], [3.153, 3.064, 16.345], [-1.18, 3.696, 16.343], [0.541, 1.252, 16.365], [1.449, 5.499, 16.373], [-5.562, 4.364, 16.42], [-0.305, 7.944, 16.425], [5.797, 4.931, 16.432], [4.028, 7.388, 16.438], [-2.92, 6.154, 16.435], [-2.504, 8.312, 17.866], [-5.109, 6.488, 17.852], [0.122, 10.153, 17.869], [3.603, 5.218, 17.861], [0.989, 3.378, 17.834], [-1.617, 1.552, 17.86], [1.861, 7.693, 17.874], [-0.738, 5.819, 17.853], [-3.358, 3.999, 17.866], [3.166, 3.082, 19.309], [0.554, 1.219, 19.306], [5.787, 4.926, 19.319], [1.432, 5.534, 19.32], [-1.18, 3.69, 19.302], [4.034, 7.385, 19.339], [-0.315, 7.989, 19.329], [-2.924, 6.151, 19.318], [-5.537, 4.306, 19.327], [-2.488, 8.314, 20.771], [-5.105, 6.462, 20.765], [0.132, 10.129, 20.782], [3.604, 5.25, 20.788], [0.993, 3.38, 20.765], [-1.63, 1.536, 20.772], [1.859, 7.69, 20.802], [-0.736, 5.858, 20.779], [-3.364, 3.98, 20.778]]}, "structure_relaxed_in_r2scan": {"lattice_angstrom": [[7.841, 5.545, 0.0], [-7.841, 5.545, 0.0], [0.863, 4.296, 38.551]], "species": ["Pd", "Pd", "Pd", "Pd", "Pd", "Pd", "Pd", "Pd", "Pd", "Zn", "Zn", "Zn", "Zn", "Zn", "Zn", "Zn", "Zn", "Zn", "Pd", "Pd", "Pd", "Pd", "Pd", "Pd", "Pd", "Pd", "Pd", "Si", "Si", "Si", "Ge", "Ge", "Ge", "Si", "Ge", "Ge", "Si", "Ge", "Ge", "Ge", "Si", "Si", "Si", "Si", "Si", "Si", "Ge", "Ge", "Ge", "Si", "Ge", "Si", "Si", "Si", "Si", "Ge", "Ge", "Ge", "Ge", "Si", "Si", "Si", "Si", "Ge", "Ge", "Ge", "Ge", "Si", "Si", "Si", "Si", "Ge", "Ge", "Ge", "Ge", "Si", "Si", "Si", "Si", "Ge", "Ge", "Ge", "Ge", "Si", "Si", "Si", "Si", "Ge", "Ge", "Ge", "Ge", "Si", "Si", "Si", "Si", "Ge", "Ge", "Ge", "Ge", "Si", "Si", "Si", "Si", "Ge", "Ge", "Ge", "Ge", "Ge", "Si", "Ge", "Ge", "Ge", "Si", "Si", "Si", "Si", "Si", "Si", "Ge", "Ge", "Ge", "Si", "Ge", "Ge", "Si", "Ge", "Ge", "Ge", "Si", "Si", "Si", "Pd", "Pd", "Pd", "Pd", "Pd", "Pd", "Pd", "Pd", "Pd", "Zn", "Zn", "Zn", "Zn", "Zn", "Zn", "Zn", "Zn", "Zn", "Pd", "Pd", "Pd", "Pd", "Pd", "Pd", "Pd", "Pd", "Pd", "Zn", "Zn", "Zn", "Zn", "Zn", "Zn", "Zn", "Zn", "Zn", "Pd", "Pd", "Pd", "Pd", "Pd", "Pd", "Pd", "Pd", "Pd", "Zn", "Zn", "Zn", "Zn", "Zn", "Zn", "Zn", "Zn", "Zn"], "cartesian_positions_angstrom": [[-2.899, 6.175, -16.41], [4.042, 7.407, -16.384], [5.806, 4.945, -16.397], [-0.294, 7.961, -16.394], [-5.566, 4.375, -16.384], [1.469, 5.512, -16.343], [0.564, 1.277, -16.334], [-1.182, 3.714, -16.304], [3.164, 3.065, -16.306], [1.886, 7.743, -15.01], [-2.399, 8.373, -14.99], [-3.456, 4.016, -14.976], [0.096, 10.137, -14.985], [-1.694, 1.527, -14.947], [3.704, 5.253, -14.938], [-0.623, 5.818, -14.796], [-5.153, 6.476, -14.785], [0.994, 3.402, -14.737], [-2.848, 6.219, -13.638], [-5.623, 4.225, -13.385], [1.651, 5.722, -13.416], [0.361, 1.137, -13.394], [-0.252, 8.048, -13.356], [-1.467, 3.657, -13.343], [3.41, 3.067, -13.33], [3.999, 7.463, -13.255], [5.846, 4.882, -13.234], [-2.347, 8.017, -12.169], [-1.683, 1.626, -12.169], [1.827, 7.742, -12.098], [-3.516, 4.447, -12.072], [3.657, 5.109, -12.028], [0.184, 10.144, -11.957], [1.649, 2.445, -11.856], [0.3, 4.409, -11.772], [-2.031, 7.06, -9.905], [-3.843, 5.46, -9.853], [-5.839, 6.825, -9.791], [5.954, 6.837, -9.79], [1.915, 7.064, -9.761], [-0.043, 5.675, -9.782], [3.856, 5.654, -9.715], [0.049, 10.979, -9.692], [1.957, 2.755, -7.877], [-1.927, 2.775, -7.88], [-1.993, 8.321, -7.856], [0.002, 4.186, -7.88], [3.894, 4.152, -7.843], [-3.882, 4.15, -7.846], [1.975, 8.361, -7.784], [-0.009, 9.648, -7.751], [-3.913, 5.545, -5.888], [-0.005, 0.014, -5.861], [0.001, 5.538, -5.89], [3.924, 5.545, -5.884], [1.968, 6.919, -5.872], [-1.963, 6.93, -5.892], [5.883, 6.94, -5.9], [-5.881, 6.938, -5.892], [-1.96, 8.317, -3.921], [1.96, 2.772, -3.921], [1.96, 8.317, -3.921], [-1.96, 2.772, -3.921], [-3.921, 4.158, -3.921], [0.0, 9.703, -3.921], [0.0, 4.158, -3.921], [3.921, 4.158, -3.921], [0.0, 0.0, -1.96], [3.921, 5.545, -1.96], [-3.921, 5.545, -1.96], [0.0, 5.545, -1.96], [-1.96, 6.931, -1.96], [-5.881, 6.931, -1.96], [1.96, 6.931, -1.96], [5.881, 6.931, -1.96], [1.96, 2.772, 0.0], [-1.96, 2.772, 0.0], [-1.96, 8.317, 0.0], [1.96, 8.317, 0.0], [0.0, 9.703, 0.0], [3.921, 4.158, 0.0], [-3.921, 4.158, 0.0], [0.0, 4.158, 0.0], [3.921, 5.545, 1.96], [0.0, 5.545, 1.96], [-7.841, 5.545, 1.96], [-3.921, 5.545, 1.96], [-5.881, 6.931, 1.96], [5.881, 6.931, 1.96], [-1.96, 6.931, 1.96], [1.96, 6.931, 1.96], [-1.96, 2.772, 3.921], [1.96, 8.317, 3.921], [1.96, 2.772, 3.921], [-1.96, 8.317, 3.921], [3.921, 4.158, 3.921], [0.0, 4.158, 3.921], [0.0, 9.703, 3.921], [-3.921, 4.158, 3.921], [-0.002, 5.536, 5.892], [-3.918, 5.544, 5.89], [3.921, 5.542, 5.886], [-0.009, 0.012, 5.864], [5.88, 6.94, 5.902], [1.965, 6.918, 5.874], [-5.885, 6.936, 5.894], [-1.967, 6.928, 5.893], [-0.014, 9.645, 7.755], [1.97, 8.357, 7.788], [3.888, 4.149, 7.847], [-3.888, 4.147, 7.849], [-0.004, 4.184, 7.883], [-1.999, 8.317, 7.86], [-1.932, 2.771, 7.886], [1.951, 2.752, 7.882], [0.043, 10.974, 9.699], [3.85, 5.649, 9.722], [-0.05, 5.67, 9.788], [1.908, 7.061, 9.768], [5.947, 6.831, 9.798], [-5.847, 6.821, 9.798], [-3.852, 5.454, 9.859], [-2.039, 7.055, 9.911], [0.284, 4.402, 11.781], [1.632, 2.437, 11.866], [0.181, 10.136, 11.966], [3.656, 5.104, 12.037], [-3.528, 4.44, 12.081], [1.819, 7.737, 12.107], [-2.363, 8.003, 12.178], [-1.688, 1.61, 12.18], [5.844, 4.86, 13.248], [3.99, 7.459, 13.254], [3.396, 3.063, 13.34], [-1.482, 3.647, 13.349], [0.351, 1.127, 13.409], [-0.263, 8.029, 13.363], [1.644, 5.715, 13.424], [-5.63, 4.217, 13.402], [-2.863, 6.208, 13.652], [0.99, 3.387, 14.75], [-5.165, 6.472, 14.805], [-0.634, 5.805, 14.804], [3.695, 5.243, 14.952], [-1.713, 1.518, 14.959], [0.094, 10.12, 14.994], [-3.461, 3.996, 14.993], [1.879, 7.733, 15.027], [-2.412, 8.358, 15.003], [3.158, 3.059, 16.324], [-1.18, 3.708, 16.322], [0.543, 1.255, 16.347], [1.455, 5.493, 16.363], [-5.567, 4.364, 16.406], [-0.304, 7.944, 16.405], [5.803, 4.933, 16.403], [4.026, 7.39, 16.414], [-2.912, 6.156, 16.428], [-2.51, 8.311, 17.837], [-5.104, 6.494, 17.824], [0.124, 10.147, 17.84], [3.607, 5.214, 17.836], [0.991, 3.37, 17.812], [-1.617, 1.562, 17.834], [1.857, 7.694, 17.848], [-0.735, 5.819, 17.827], [-3.355, 4.002, 17.839], [3.165, 3.082, 19.28], [0.553, 1.209, 19.272], [5.795, 4.933, 19.27], [1.436, 5.535, 19.29], [-1.174, 3.697, 19.273], [4.024, 7.38, 19.301], [-0.323, 7.99, 19.297], [-2.924, 6.15, 19.304], [-5.532, 4.315, 19.293], [-2.49, 8.321, 20.739], [-5.106, 6.464, 20.731], [0.136, 10.119, 20.747], [3.61, 5.249, 20.751], [0.988, 3.377, 20.725], [-1.634, 1.538, 20.73], [1.854, 7.697, 20.762], [-0.734, 5.86, 20.742], [-3.362, 3.975, 20.738]]}}, {"contact_face": "(100)", "contact_strains_percent": [2.0, -1.9], "area_angstrom2": 87.0, "formula": "Ge52Pd47Si52Zn36", "electron_barrier_eV": 0.74, "hole_barrier_eV": 0.3, "interface_energy_J_per_m2": 0.72, "rough_electron_barriers_at_the_semiconductors_upper_and_lower_faces_from_the_field_in_its_middle_eV": [0.82, 0.65], "k_mesh": [4, 2, 1], "largest_force_eV_per_angstrom": 0.101, "relaxation_settled": true, "thickest_mixed_layer_angstrom": 1.7, "contact_atoms": 83, "contact_atoms_over_3.6_angstrom_from_the_semiconductors": 46, "structure_from_the_learned_potential": {"lattice_angstrom": [[3.921, 5.545, 0.0], [-11.762, 5.545, 0.0], [3.672, -0.384, 38.815]], "species": ["Pd", "Pd", "Pd", "Pd", "Pd", "Pd", "Pd", "Pd", "Pd", "Zn", "Zn", "Zn", "Zn", "Zn", "Zn", "Zn", "Zn", "Zn", "Pd", "Pd", "Pd", "Pd", "Pd", "Pd", "Pd", "Pd", "Si", "Si", "Si", "Ge", "Pd", "Pd", "Pd", "Ge", "Si", "Ge", "Ge", "Ge", "Ge", "Si", "Ge", "Si", "Ge", "Si", "Si", "Si", "Si", "Si", "Ge", "Ge", "Si", "Ge", "Ge", "Si", "Si", "Si", "Si", "Ge", "Ge", "Ge", "Ge", "Si", "Si", "Si", "Si", "Ge", "Ge", "Ge", "Ge", "Si", "Si", "Si", "Si", "Ge", "Ge", "Ge", "Ge", "Si", "Si", "Si", "Si", "Ge", "Ge", "Ge", "Ge", "Si", "Si", "Si", "Si", "Ge", "Ge", "Ge", "Ge", "Si", "Si", "Si", "Si", "Ge", "Ge", "Ge", "Ge", "Si", "Si", "Si", "Si", "Ge", "Ge", "Ge", "Ge", "Ge", "Ge", "Ge", "Si", "Ge", "Si", "Si", "Si", "Si", "Ge", "Si", "Si", "Ge", "Si", "Ge", "Ge", "Ge", "Si", "Ge", "Ge", "Ge", "Pd", "Si", "Si", "Pd", "Pd", "Pd", "Pd", "Pd", "Pd", "Pd", "Pd", "Si", "Zn", "Zn", "Zn", "Zn", "Zn", "Zn", "Zn", "Zn", "Zn", "Pd", "Pd", "Pd", "Pd", "Pd", "Pd", "Pd", "Pd", "Pd", "Zn", "Zn", "Zn", "Zn", "Zn", "Zn", "Zn", "Zn", "Zn", "Pd", "Pd", "Pd", "Pd", "Pd", "Pd", "Pd", "Pd", "Pd", "Zn", "Zn", "Zn", "Zn", "Zn", "Zn", "Zn", "Zn", "Zn"], "cartesian_positions_angstrom": [[-4.075, 4.519, -16.674], [-5.39, 7.735, -16.693], [-8.028, 6.538, -16.651], [-2.821, 8.869, -16.658], [-1.538, 5.78, -16.553], [-0.11, 2.609, -16.5], [-2.777, 1.421, -16.501], [-10.622, 5.174, -16.518], [2.501, 3.896, -16.457], [-6.059, 5.55, -15.447], [-2.05, 3.58, -15.182], [-0.936, 7.964, -15.192], [0.523, 4.872, -15.118], [-8.633, 4.257, -15.164], [-9.969, 7.247, -15.062], [-7.193, 8.484, -14.988], [-3.501, 6.937, -14.993], [-0.82, 0.522, -14.889], [-3.986, 4.625, -13.928], [-1.445, 5.718, -13.643], [-7.981, 6.361, -13.566], [-3.061, 1.724, -13.543], [-6.596, 3.781, -13.557], [-6.511, 10.561, -13.472], [-0.178, 3.016, -13.412], [-9.2, 9.157, -13.427], [-5.653, 6.013, -13.042], [-10.165, 7.175, -12.352], [-1.256, 7.821, -12.283], [0.638, 5.053, -12.226], [-0.885, 0.64, -12.243], [-3.564, 6.974, -12.158], [-6.122, 8.035, -12.021], [-8.359, 4.26, -11.938], [-1.833, 2.837, -11.746], [-3.753, 4.185, -11.524], [-7.816, 9.558, -11.463], [-1.883, 6.965, -9.945], [-9.806, 6.903, -9.909], [0.071, 5.564, -9.888], [-5.97, 6.914, -9.866], [-7.902, 5.46, -9.863], [-1.934, 1.462, -9.71], [-3.919, 5.676, -9.71], [-7.865, 11.115, -9.653], [-1.937, 8.334, -7.942], [-9.801, 8.296, -7.92], [-5.913, 8.28, -7.867], [0.041, 4.188, -7.89], [-7.864, 4.115, -7.879], [-1.935, 2.848, -7.789], [-3.91, 4.199, -7.8], [-7.852, 9.672, -7.76], [-7.852, 5.518, -5.908], [-3.917, 5.571, -5.856], [-0.002, 0.006, -5.852], [0.014, 5.558, -5.901], [-5.896, 6.92, -5.884], [-1.946, 6.957, -5.929], [-9.801, 6.931, -5.914], [-1.949, 1.404, -5.873], [-5.881, 8.317, -3.921], [-5.881, 2.772, -3.921], [1.96, 2.772, -3.921], [-1.96, 2.772, -3.921], [-7.841, 4.158, -3.921], [-3.921, 4.158, -3.921], [-7.841, 9.703, -3.921], [0.0, 4.158, -3.921], [-7.841, 5.545, -1.96], [-3.921, 5.545, -1.96], [0.0, 0.0, -1.96], [0.0, 5.545, -1.96], [-5.881, 6.931, -1.96], [-1.96, 6.931, -1.96], [-9.802, 6.931, -1.96], [-1.96, 1.386, -1.96], [-5.881, 8.317, 0.0], [-5.881, 2.772, 0.0], [1.96, 2.772, 0.0], [-1.96, 2.772, 0.0], [-7.841, 4.158, 0.0], [-3.921, 4.158, 0.0], [-7.841, 9.703, 0.0], [0.0, 4.158, 0.0], [-7.841, 5.545, 1.96], [-3.921, 5.545, 1.96], [0.0, 0.0, 1.96], [0.0, 5.545, 1.96], [-5.881, 6.931, 1.96], [-1.96, 6.931, 1.96], [-9.802, 6.931, 1.96], [-1.96, 1.386, 1.96], [-5.881, 8.317, 3.921], [-5.881, 2.772, 3.921], [1.96, 2.772, 3.921], [-1.96, 2.772, 3.921], [-7.841, 4.158, 3.921], [-3.921, 4.158, 3.921], [-7.841, 9.703, 3.921], [0.0, 4.158, 3.921], [-7.855, 5.548, 5.854], [-3.919, 5.518, 5.904], [-0.01, -0.004, 5.885], [0.004, 5.577, 5.882], [-5.879, 6.911, 5.896], [-1.97, 6.933, 5.896], [-9.821, 6.933, 5.868], [-1.946, 1.42, 5.925], [-7.852, 4.111, 7.76], [-7.847, 9.65, 7.819], [-3.93, 4.109, 7.868], [1.904, 2.817, 7.792], [-0.001, 4.267, 7.891], [-1.98, 8.269, 7.901], [-5.887, 8.28, 7.885], [-1.911, 2.81, 7.926], [-7.908, 5.583, 9.607], [-9.864, 6.934, 9.684], [-3.93, 5.49, 9.822], [-7.84, 11.012, 9.772], [-5.902, 6.861, 9.842], [0.024, 5.71, 9.854], [-1.847, 1.445, 9.914], [-2.029, 7.012, 9.981], [-7.972, 4.258, 11.55], [1.722, 2.56, 11.768], [-4.336, 4.335, 11.941], [0.415, 4.562, 11.907], [-7.729, 10.091, 12.022], [-2.251, 8.295, 12.089], [-1.326, 2.177, 12.242], [-6.073, 7.221, 12.242], [-1.922, 4.516, 12.701], [-5.661, 9.348, 13.287], [-8.224, 7.931, 13.286], [-3.556, 2.401, 13.484], [-10.996, 6.712, 13.403], [2.153, 5.558, 13.413], [-6.778, 5.231, 13.447], [-4.128, 6.281, 13.511], [-1.754, 6.778, 13.809], [-3.626, 8.503, 14.856], [1.486, 3.26, 14.852], [-8.909, 5.886, 14.843], [-5.018, 3.987, 14.975], [-7.652, 10.082, 14.918], [-1.202, 2.018, 14.954], [0.195, 5.849, 15.007], [-6.202, 7.213, 14.99], [-2.456, 4.746, 15.161], [-1.745, 7.174, 16.26], [-10.917, 6.653, 16.384], [-5.64, 9.326, 16.357], [-8.266, 7.957, 16.377], [-6.95, 5.017, 16.391], [-4.323, 6.142, 16.41], [2.178, 5.274, 16.464], [-3.122, 2.71, 16.476], [-0.428, 3.909, 16.532], [1.56, 3.146, 17.934], [0.173, 6.159, 17.9], [-6.275, 7.112, 17.834], [-7.599, 10.032, 17.899], [-1.124, 1.847, 17.939], [-2.395, 5.039, 17.866], [-3.662, 8.321, 17.765], [-8.923, 5.824, 17.861], [-5.007, 3.933, 17.805], [2.186, 5.284, 19.384], [-3.07, 2.897, 19.308], [-5.631, 9.185, 19.332], [-10.872, 6.566, 19.384], [-0.431, 4.041, 19.361], [-1.746, 7.317, 19.21], [-6.957, 4.904, 19.294], [-8.235, 7.868, 19.363], [-4.339, 6.133, 19.257], [1.577, 3.157, 20.831], [0.195, 6.291, 20.74], [-6.287, 6.991, 20.769], [-7.592, 9.971, 20.883], [-1.091, 1.933, 20.797], [-2.393, 5.134, 20.681], [-3.671, 8.276, 20.728], [-8.904, 5.692, 20.861], [-4.998, 3.973, 20.713]]}, "structure_relaxed_in_r2scan": {"lattice_angstrom": [[3.921, 5.545, 0.0], [-11.762, 5.545, 0.0], [3.663, -0.392, 38.784]], "species": ["Pd", "Pd", "Pd", "Pd", "Pd", "Pd", "Pd", "Pd", "Pd", "Zn", "Zn", "Zn", "Zn", "Zn", "Zn", "Zn", "Zn", "Zn", "Pd", "Pd", "Pd", "Pd", "Pd", "Pd", "Pd", "Pd", "Si", "Si", "Si", "Ge", "Pd", "Pd", "Pd", "Ge", "Si", "Ge", "Ge", "Ge", "Ge", "Si", "Ge", "Si", "Ge", "Si", "Si", "Si", "Si", "Si", "Ge", "Ge", "Si", "Ge", "Ge", "Si", "Si", "Si", "Si", "Ge", "Ge", "Ge", "Ge", "Si", "Si", "Si", "Si", "Ge", "Ge", "Ge", "Ge", "Si", "Si", "Si", "Si", "Ge", "Ge", "Ge", "Ge", "Si", "Si", "Si", "Si", "Ge", "Ge", "Ge", "Ge", "Si", "Si", "Si", "Si", "Ge", "Ge", "Ge", "Ge", "Si", "Si", "Si", "Si", "Ge", "Ge", "Ge", "Ge", "Si", "Si", "Si", "Si", "Ge", "Ge", "Ge", "Ge", "Ge", "Ge", "Ge", "Si", "Ge", "Si", "Si", "Si", "Si", "Ge", "Si", "Si", "Ge", "Si", "Ge", "Ge", "Ge", "Si", "Ge", "Ge", "Ge", "Pd", "Si", "Si", "Pd", "Pd", "Pd", "Pd", "Pd", "Pd", "Pd", "Pd", "Si", "Zn", "Zn", "Zn", "Zn", "Zn", "Zn", "Zn", "Zn", "Zn", "Pd", "Pd", "Pd", "Pd", "Pd", "Pd", "Pd", "Pd", "Pd", "Zn", "Zn", "Zn", "Zn", "Zn", "Zn", "Zn", "Zn", "Zn", "Pd", "Pd", "Pd", "Pd", "Pd", "Pd", "Pd", "Pd", "Pd", "Zn", "Zn", "Zn", "Zn", "Zn", "Zn", "Zn", "Zn", "Zn"], "cartesian_positions_angstrom": [[-4.075, 4.524, -16.655], [-5.386, 7.742, -16.675], [-8.043, 6.523, -16.638], [-2.809, 8.895, -16.635], [-1.521, 5.777, -16.564], [-0.108, 2.632, -16.5], [-2.764, 1.43, -16.481], [-10.623, 5.163, -16.526], [2.491, 3.907, -16.459], [-6.058, 5.578, -15.432], [-2.049, 3.604, -15.171], [-0.936, 7.957, -15.181], [0.532, 4.892, -15.094], [-8.64, 4.248, -15.154], [-9.993, 7.239, -15.062], [-7.196, 8.497, -14.992], [-3.48, 6.936, -15.021], [-0.81, 0.526, -14.876], [-4.002, 4.653, -13.935], [-1.446, 5.77, -13.649], [-7.976, 6.37, -13.629], [-3.06, 1.801, -13.498], [-6.604, 3.793, -13.553], [-6.5, 10.575, -13.47], [-0.174, 2.986, -13.462], [-9.202, 9.161, -13.465], [-5.693, 6.0, -13.016], [-10.132, 7.193, -12.353], [-1.287, 7.829, -12.245], [0.616, 5.048, -12.242], [-0.907, 0.629, -12.253], [-3.602, 7.004, -12.251], [-6.161, 8.011, -11.989], [-8.375, 4.203, -11.922], [-1.731, 2.849, -11.7], [-3.684, 4.165, -11.548], [-7.834, 9.568, -11.464], [-1.887, 6.967, -9.926], [-9.815, 6.899, -9.906], [0.074, 5.562, -9.881], [-5.966, 6.87, -9.824], [-7.914, 5.436, -9.859], [-1.936, 1.46, -9.667], [-3.918, 5.632, -9.697], [-7.869, 11.117, -9.632], [-1.937, 8.33, -7.906], [-9.804, 8.288, -7.901], [-5.911, 8.273, -7.859], [0.044, 4.187, -7.882], [-7.868, 4.107, -7.869], [-1.93, 2.852, -7.753], [-3.905, 4.19, -7.785], [-7.856, 9.659, -7.755], [-7.852, 5.513, -5.905], [-3.92, 5.568, -5.851], [-0.003, 0.0, -5.851], [0.015, 5.554, -5.899], [-5.899, 6.916, -5.881], [-1.947, 6.946, -5.916], [-9.802, 6.925, -5.908], [-1.948, 1.395, -5.86], [-5.881, 8.317, -3.921], [-5.881, 2.772, -3.921], [1.96, 2.772, -3.921], [-1.96, 2.772, -3.921], [-7.841, 4.158, -3.921], [-3.921, 4.158, -3.921], [-7.841, 9.703, -3.921], [0.0, 4.158, -3.921], [-7.841, 5.545, -1.96], [-3.921, 5.545, -1.96], [0.0, 0.0, -1.96], [0.0, 5.545, -1.96], [-5.881, 6.931, -1.96], [-1.96, 6.931, -1.96], [-9.802, 6.931, -1.96], [-1.96, 1.386, -1.96], [-5.881, 8.317, 0.0], [-5.881, 2.772, 0.0], [1.96, 2.772, 0.0], [-1.96, 2.772, 0.0], [-7.841, 4.158, 0.0], [-3.921, 4.158, 0.0], [-7.841, 9.703, 0.0], [0.0, 4.158, 0.0], [-7.841, 5.545, 1.96], [-3.921, 5.545, 1.96], [0.0, 0.0, 1.96], [0.0, 5.545, 1.96], [-5.881, 6.931, 1.96], [-1.96, 6.931, 1.96], [-9.802, 6.931, 1.96], [-1.96, 1.386, 1.96], [-5.881, 8.317, 3.921], [-5.881, 2.772, 3.921], [1.96, 2.772, 3.921], [-1.96, 2.772, 3.921], [-7.841, 4.158, 3.921], [-3.921, 4.158, 3.921], [-7.841, 9.703, 3.921], [0.0, 4.158, 3.921], [-7.859, 5.548, 5.857], [-3.916, 5.515, 5.898], [-0.007, -0.004, 5.882], [0.006, 5.578, 5.881], [-5.878, 6.906, 5.892], [-1.97, 6.932, 5.89], [-9.821, 6.938, 5.867], [-1.942, 1.42, 5.922], [-7.855, 4.114, 7.758], [-7.836, 9.652, 7.813], [-3.927, 4.11, 7.859], [1.909, 2.825, 7.787], [0.004, 4.282, 7.888], [-1.979, 8.275, 7.883], [-5.886, 8.278, 7.866], [-1.902, 2.818, 7.908], [-7.916, 5.593, 9.608], [-9.858, 6.959, 9.695], [-3.932, 5.499, 9.81], [-7.822, 11.011, 9.764], [-5.903, 6.865, 9.836], [0.024, 5.742, 9.843], [-1.827, 1.447, 9.903], [-2.032, 7.036, 9.961], [-7.961, 4.266, 11.552], [1.732, 2.596, 11.779], [-4.309, 4.31, 11.913], [0.387, 4.569, 11.898], [-7.67, 10.08, 12.019], [-2.239, 8.312, 12.083], [-1.345, 2.168, 12.231], [-6.052, 7.218, 12.246], [-1.937, 4.468, 12.729], [-5.627, 9.34, 13.327], [-8.2, 7.944, 13.292], [-3.566, 2.368, 13.509], [-10.99, 6.714, 13.402], [2.18, 5.562, 13.402], [-6.793, 5.225, 13.485], [-4.13, 6.277, 13.511], [-1.756, 6.727, 13.742], [-3.63, 8.478, 14.872], [1.483, 3.27, 14.825], [-8.906, 5.896, 14.841], [-5.004, 3.982, 14.954], [-7.652, 10.088, 14.912], [-1.195, 2.059, 14.922], [0.193, 5.797, 14.948], [-6.206, 7.208, 14.99], [-2.453, 4.758, 15.171], [-1.734, 7.169, 16.215], [-10.919, 6.662, 16.376], [-5.647, 9.319, 16.359], [-8.273, 7.967, 16.371], [-6.952, 4.982, 16.399], [-4.34, 6.122, 16.409], [2.181, 5.285, 16.452], [-3.11, 2.712, 16.464], [-0.419, 3.925, 16.531], [1.553, 3.163, 17.929], [0.166, 6.175, 17.88], [-6.282, 7.096, 17.828], [-7.6, 10.038, 17.898], [-1.123, 1.872, 17.929], [-2.397, 5.046, 17.852], [-3.658, 8.284, 17.751], [-8.925, 5.822, 17.849], [-5.007, 3.908, 17.798], [2.182, 5.318, 19.359], [-3.064, 2.904, 19.301], [-5.628, 9.172, 19.318], [-10.875, 6.582, 19.368], [-0.432, 4.065, 19.356], [-1.746, 7.303, 19.191], [-6.97, 4.883, 19.283], [-8.242, 7.868, 19.349], [-4.351, 6.102, 19.252], [1.57, 3.169, 20.809], [0.191, 6.308, 20.725], [-6.295, 6.985, 20.742], [-7.593, 9.982, 20.847], [-1.091, 1.94, 20.789], [-2.396, 5.142, 20.675], [-3.677, 8.246, 20.706], [-8.912, 5.695, 20.841], [-5.006, 3.949, 20.688]]}}, {"contact_face": "(001)", "contact_strains_percent": [2.0, -3.8], "area_angstrom2": 65.2, "formula": "Ge38Pd41Si39Zn32", "electron_barrier_eV": 0.64, "hole_barrier_eV": 0.39, "interface_energy_J_per_m2": 0.73, "rough_electron_barriers_at_the_semiconductors_upper_and_lower_faces_from_the_field_in_its_middle_eV": [0.73, 0.56], "k_mesh": [6, 2, 1], "largest_force_eV_per_angstrom": 0.074, "relaxation_settled": true, "thickest_mixed_layer_angstrom": 0.8, "contact_atoms": 73, "contact_atoms_over_3.6_angstrom_from_the_semiconductors": 45, "structure_from_the_learned_potential": {"lattice_angstrom": [[0.0, 5.545, 0.0], [-11.762, 0.0, 0.0], [5.578, -0.193, 40.461]], "species": ["Zn", "Zn", "Zn", "Zn", "Zn", "Zn", "Zn", "Zn", "Pd", "Pd", "Pd", "Pd", "Pd", "Pd", "Pd", "Si", "Si", "Si", "Ge", "Ge", "Ge", "Pd", "Pd", "Si", "Ge", "Si", "Ge", "Ge", "Si", "Si", "Si", "Si", "Ge", "Ge", "Ge", "Si", "Si", "Si", "Ge", "Ge", "Ge", "Si", "Si", "Si", "Ge", "Ge", "Ge", "Si", "Si", "Si", "Ge", "Ge", "Ge", "Si", "Si", "Si", "Ge", "Ge", "Ge", "Si", "Si", "Si", "Ge", "Ge", "Ge", "Si", "Si", "Si", "Ge", "Ge", "Ge", "Si", "Si", "Si", "Ge", "Ge", "Ge", "Ge", "Ge", "Si", "Ge", "Si", "Si", "Si", "Ge", "Si", "Si", "Ge", "Ge", "Ge", "Ge", "Si", "Si", "Si", "Pd", "Pd", "Pd", "Pd", "Pd", "Pd", "Pd", "Pd", "Zn", "Zn", "Zn", "Zn", "Zn", "Zn", "Zn", "Zn", "Pd", "Pd", "Pd", "Pd", "Pd", "Pd", "Pd", "Pd", "Zn", "Zn", "Zn", "Zn", "Zn", "Zn", "Zn", "Zn", "Pd", "Pd", "Pd", "Pd", "Pd", "Pd", "Pd", "Pd", "Zn", "Zn", "Zn", "Zn", "Zn", "Zn", "Zn", "Zn", "Pd", "Pd", "Pd", "Pd", "Pd", "Pd", "Pd", "Pd"], "cartesian_positions_angstrom": [[-7.75, 4.708, -15.283], [-4.851, 4.742, -15.254], [-10.723, 4.772, -15.241], [-10.728, 1.926, -15.229], [-1.929, 1.933, -15.227], [-4.886, 1.973, -15.196], [-1.922, 4.828, -15.186], [-7.729, 1.919, -15.186], [-9.181, 3.316, -13.631], [-0.465, 3.386, -13.596], [-3.393, 3.397, -13.576], [-6.309, 0.427, -13.536], [-9.254, 0.483, -13.418], [-0.403, 0.674, -13.3], [-3.46, 0.68, -13.282], [-5.242, 2.128, -12.177], [-1.924, 2.189, -12.065], [-10.476, 2.059, -12.066], [-7.597, 4.456, -11.947], [-4.83, 4.552, -11.911], [-10.903, 4.561, -11.855], [-7.657, 1.979, -11.612], [-1.921, 4.63, -11.372], [-7.819, 0.077, -9.847], [-1.956, 1.354, -9.816], [-3.896, 5.412, -9.826], [-5.785, 1.453, -9.792], [-9.868, 1.405, -9.775], [-0.032, 5.399, -9.752], [-1.968, 2.747, -7.825], [-5.873, 2.827, -7.829], [-9.777, 2.814, -7.83], [-7.828, 4.205, -7.845], [-3.908, 4.141, -7.788], [-0.001, 4.098, -7.756], [0.012, 0.02, -5.864], [-7.836, 0.011, -5.869], [-3.929, 0.021, -5.864], [-1.958, 1.394, -5.896], [-9.789, 1.406, -5.897], [-5.887, 1.41, -5.897], [-9.802, 2.772, -3.921], [-5.881, 2.772, -3.921], [-1.96, 2.772, -3.921], [0.0, 4.158, -3.921], [-7.841, 4.158, -3.921], [-3.921, 4.158, -3.921], [-7.841, 0.0, -1.96], [-3.921, 0.0, -1.96], [0.0, 0.0, -1.96], [-9.802, 1.386, -1.96], [-5.881, 1.386, -1.96], [-1.96, 1.386, -1.96], [-5.881, 2.772, 0.0], [-1.96, 2.772, 0.0], [-9.802, 2.772, 0.0], [-7.841, 4.158, 0.0], [-3.921, 4.158, 0.0], [0.0, 4.158, 0.0], [-3.921, 0.0, 1.96], [0.0, 0.0, 1.96], [-7.841, 0.0, 1.96], [-5.881, 1.386, 1.96], [-1.96, 1.386, 1.96], [-9.802, 1.386, 1.96], [-1.96, 2.772, 3.921], [-9.802, 2.772, 3.921], [-5.881, 2.772, 3.921], [-3.921, 4.158, 3.921], [0.0, 4.158, 3.921], [-7.841, 4.158, 3.921], [0.008, 0.012, 5.851], [-7.862, 0.017, 5.857], [-3.923, 0.031, 5.855], [-1.948, 1.401, 5.907], [-9.81, 1.422, 5.915], [-5.901, 1.402, 5.915], [-3.918, 4.084, 7.737], [-11.746, 4.159, 7.835], [-5.932, 2.848, 7.795], [-7.873, 4.238, 7.847], [-9.783, 2.805, 7.88], [-1.946, 2.741, 7.888], [-4.039, 5.439, 9.655], [-5.844, 1.415, 9.691], [-11.655, 5.612, 9.738], [-7.88, 0.117, 9.802], [-1.998, 1.225, 9.797], [-9.78, 1.622, 10.014], [-4.923, 4.516, 11.76], [-11.288, 4.507, 11.814], [-8.117, 4.532, 11.823], [-5.246, 1.884, 12.009], [-2.055, 1.798, 12.121], [-9.621, 2.794, 12.264], [-6.69, 0.406, 13.254], [-6.76, 3.208, 13.286], [-9.595, 0.163, 13.302], [-3.601, 3.167, 13.342], [-3.665, 0.434, 13.345], [-0.692, 3.16, 13.484], [-0.702, 0.391, 13.505], [-8.177, 1.788, 14.954], [-10.897, 1.793, 15.019], [-5.19, 4.561, 15.066], [-5.198, 1.792, 15.069], [-2.221, 4.559, 15.112], [-8.13, 4.542, 15.094], [-10.958, 4.519, 15.151], [-2.216, 1.777, 15.163], [-6.637, 0.398, 16.755], [-3.712, 0.393, 16.761], [-0.716, 0.392, 16.771], [-9.537, 0.399, 16.78], [-6.651, 3.157, 16.733], [-3.71, 3.165, 16.758], [-0.707, 3.152, 16.754], [-9.532, 3.15, 16.8], [-8.07, 1.773, 18.485], [-5.17, 1.78, 18.461], [-2.215, 1.777, 18.447], [-11.025, 1.772, 18.475], [-8.072, 4.55, 18.476], [-5.173, 4.545, 18.457], [-2.212, 4.544, 18.442], [-11.022, 4.547, 18.468], [-6.613, 0.385, 20.181], [-3.687, 0.383, 20.144], [-0.745, 0.382, 20.148], [-9.551, 0.385, 20.16], [-6.614, 3.161, 20.173], [-3.683, 3.158, 20.151], [-0.744, 3.157, 20.147], [-9.554, 3.16, 20.16], [-8.089, 1.787, 21.862], [-5.145, 1.782, 21.864], [-2.212, 1.766, 21.843], [-11.027, 1.773, 21.84], [-8.091, 4.537, 21.867], [-5.142, 4.532, 21.87], [-2.212, 4.541, 21.852], [-11.029, 4.544, 21.847], [-6.625, 0.391, 23.545], [-3.679, 0.381, 23.534], [-0.728, 0.385, 23.557], [-9.558, 0.395, 23.526], [-6.627, 3.162, 23.588], [-3.662, 3.139, 23.584], [-0.733, 3.143, 23.529], [-9.569, 3.16, 23.584]]}, "structure_relaxed_in_r2scan": {"lattice_angstrom": [[0.0, 5.545, 0.0], [-11.762, 0.0, 0.0], [5.565, -0.183, 40.433]], "species": ["Zn", "Zn", "Zn", "Zn", "Zn", "Zn", "Zn", "Zn", "Pd", "Pd", "Pd", "Pd", "Pd", "Pd", "Pd", "Si", "Si", "Si", "Ge", "Ge", "Ge", "Pd", "Pd", "Si", "Ge", "Si", "Ge", "Ge", "Si", "Si", "Si", "Si", "Ge", "Ge", "Ge", "Si", "Si", "Si", "Ge", "Ge", "Ge", "Si", "Si", "Si", "Ge", "Ge", "Ge", "Si", "Si", "Si", "Ge", "Ge", "Ge", "Si", "Si", "Si", "Ge", "Ge", "Ge", "Si", "Si", "Si", "Ge", "Ge", "Ge", "Si", "Si", "Si", "Ge", "Ge", "Ge", "Si", "Si", "Si", "Ge", "Ge", "Ge", "Ge", "Ge", "Si", "Ge", "Si", "Si", "Si", "Ge", "Si", "Si", "Ge", "Ge", "Ge", "Ge", "Si", "Si", "Si", "Pd", "Pd", "Pd", "Pd", "Pd", "Pd", "Pd", "Pd", "Zn", "Zn", "Zn", "Zn", "Zn", "Zn", "Zn", "Zn", "Pd", "Pd", "Pd", "Pd", "Pd", "Pd", "Pd", "Pd", "Zn", "Zn", "Zn", "Zn", "Zn", "Zn", "Zn", "Zn", "Pd", "Pd", "Pd", "Pd", "Pd", "Pd", "Pd", "Pd", "Zn", "Zn", "Zn", "Zn", "Zn", "Zn", "Zn", "Zn", "Pd", "Pd", "Pd", "Pd", "Pd", "Pd", "Pd", "Pd"], "cartesian_positions_angstrom": [[-7.743, 4.713, -15.281], [-4.841, 4.734, -15.257], [-10.718, 4.752, -15.247], [-10.715, 1.915, -15.224], [-1.931, 1.909, -15.214], [-4.885, 1.973, -15.199], [-1.925, 4.807, -15.166], [-7.724, 1.917, -15.19], [-9.158, 3.302, -13.624], [-0.447, 3.363, -13.589], [-3.402, 3.381, -13.554], [-6.291, 0.478, -13.563], [-9.278, 0.475, -13.412], [-0.414, 0.628, -13.298], [-3.454, 0.648, -13.246], [-5.23, 2.119, -12.17], [-1.904, 2.166, -12.092], [-10.517, 2.07, -12.068], [-7.59, 4.512, -11.949], [-4.921, 4.513, -11.878], [-10.839, 4.528, -11.808], [-7.672, 2.009, -11.595], [-1.912, 4.6, -11.328], [-7.837, 0.082, -9.829], [-1.967, 1.39, -9.806], [-3.902, 5.425, -9.849], [-5.786, 1.448, -9.815], [-9.888, 1.431, -9.803], [-0.03, 5.432, -9.771], [-1.97, 2.751, -7.8], [-5.875, 2.815, -7.857], [-9.795, 2.813, -7.852], [-7.837, 4.211, -7.865], [-3.911, 4.151, -7.823], [-0.013, 4.126, -7.791], [0.005, 0.007, -5.87], [-7.838, 0.007, -5.877], [-3.925, 0.004, -5.876], [-1.963, 1.368, -5.86], [-9.79, 1.397, -5.898], [-5.886, 1.4, -5.9], [-9.802, 2.772, -3.921], [-5.881, 2.772, -3.921], [-1.96, 2.772, -3.921], [0.0, 4.158, -3.921], [-7.841, 4.158, -3.921], [-3.921, 4.158, -3.921], [-7.841, 0.0, -1.96], [-3.921, 0.0, -1.96], [0.0, 0.0, -1.96], [-9.802, 1.386, -1.96], [-5.881, 1.386, -1.96], [-1.96, 1.386, -1.96], [-5.881, 2.772, 0.0], [-1.96, 2.772, 0.0], [-9.802, 2.772, 0.0], [-7.841, 4.158, 0.0], [-3.921, 4.158, 0.0], [0.0, 4.158, 0.0], [-3.921, 0.0, 1.96], [0.0, 0.0, 1.96], [-7.841, 0.0, 1.96], [-5.881, 1.386, 1.96], [-1.96, 1.386, 1.96], [-9.802, 1.386, 1.96], [-1.96, 2.772, 3.921], [-9.802, 2.772, 3.921], [-5.881, 2.772, 3.921], [-3.921, 4.158, 3.921], [0.0, 4.158, 3.921], [-7.841, 4.158, 3.921], [0.005, -0.005, 5.879], [-7.851, 0.014, 5.864], [-3.909, 0.012, 5.872], [-1.942, 1.389, 5.895], [-9.803, 1.404, 5.912], [-5.891, 1.386, 5.883], [-3.907, 4.093, 7.77], [-11.735, 4.158, 7.843], [-5.908, 2.825, 7.809], [-7.862, 4.227, 7.841], [-9.781, 2.792, 7.897], [-1.94, 2.736, 7.896], [-4.022, 5.437, 9.702], [-5.838, 1.418, 9.723], [-11.652, 5.622, 9.74], [-7.872, 0.119, 9.78], [-1.993, 1.246, 9.826], [-9.77, 1.621, 10.009], [-5.003, 4.444, 11.713], [-11.314, 4.494, 11.824], [-8.056, 4.531, 11.817], [-5.265, 1.917, 12.008], [-2.037, 1.822, 12.145], [-9.61, 2.823, 12.245], [-6.646, 0.391, 13.3], [-6.787, 3.192, 13.336], [-9.583, 0.158, 13.269], [-3.614, 3.16, 13.343], [-3.697, 0.423, 13.286], [-0.688, 3.158, 13.506], [-0.728, 0.375, 13.52], [-8.191, 1.771, 14.956], [-10.9, 1.781, 15.015], [-5.178, 4.548, 15.073], [-5.179, 1.792, 15.075], [-2.25, 4.552, 15.098], [-8.147, 4.541, 15.106], [-10.946, 4.515, 15.159], [-2.238, 1.774, 15.16], [-6.639, 0.395, 16.737], [-3.716, 0.389, 16.763], [-0.728, 0.385, 16.75], [-9.542, 0.4, 16.789], [-6.649, 3.155, 16.722], [-3.717, 3.163, 16.769], [-0.72, 3.15, 16.742], [-9.531, 3.148, 16.831], [-8.052, 1.766, 18.488], [-5.176, 1.776, 18.463], [-2.218, 1.772, 18.444], [-11.054, 1.767, 18.474], [-8.056, 4.554, 18.485], [-5.183, 4.544, 18.458], [-2.212, 4.546, 18.438], [-11.048, 4.546, 18.471], [-6.611, 0.386, 20.2], [-3.693, 0.384, 20.129], [-0.754, 0.384, 20.157], [-9.56, 0.386, 20.128], [-6.615, 3.16, 20.178], [-3.688, 3.158, 20.139], [-0.754, 3.157, 20.142], [-9.561, 3.159, 20.132], [-8.105, 1.786, 21.844], [-5.143, 1.787, 21.86], [-2.225, 1.768, 21.828], [-11.024, 1.779, 21.823], [-8.108, 4.534, 21.855], [-5.139, 4.523, 21.865], [-2.225, 4.541, 21.83], [-11.029, 4.538, 21.826], [-6.635, 0.389, 23.531], [-3.684, 0.382, 23.518], [-0.729, 0.389, 23.531], [-9.564, 0.392, 23.506], [-6.643, 3.157, 23.583], [-3.668, 3.141, 23.582], [-0.744, 3.151, 23.503], [-9.571, 3.156, 23.583]]}}, {"contact_face": "(100)", "contact_strains_percent": [-3.8, -6.4], "area_angstrom2": 87.0, "formula": "Ge51Pd52Si56Zn40", "electron_barrier_eV": 0.77, "hole_barrier_eV": 0.27, "interface_energy_J_per_m2": 0.68, "rough_electron_barriers_at_the_semiconductors_upper_and_lower_faces_from_the_field_in_its_middle_eV": [0.86, 0.67], "k_mesh": [6, 2, 1], "largest_force_eV_per_angstrom": 0.061, "relaxation_settled": true, "thickest_mixed_layer_angstrom": 0.9, "contact_atoms": 92, "contact_atoms_over_3.6_angstrom_from_the_semiconductors": 57, "structure_from_the_learned_potential": {"lattice_angstrom": [[0.0, 5.545, 0.0], [-15.682, 0.0, 0.0], [-5.32, -1.827, 40.592]], "species": ["Pd", "Pd", "Pd", "Pd", "Pd", "Pd", "Pd", "Pd", "Pd", "Pd", "Zn", "Zn", "Zn", "Zn", "Zn", "Zn", "Zn", "Zn", "Zn", "Zn", "Pd", "Pd", "Pd", "Pd", "Pd", "Pd", "Pd", "Pd", "Pd", "Si", "Si", "Ge", "Si", "Si", "Ge", "Ge", "Pd", "Pd", "Si", "Ge", "Ge", "Si", "Ge", "Ge", "Si", "Si", "Ge", "Si", "Si", "Si", "Si", "Ge", "Ge", "Ge", "Si", "Si", "Si", "Si", "Ge", "Ge", "Ge", "Ge", "Si", "Si", "Si", "Si", "Ge", "Ge", "Ge", "Ge", "Si", "Si", "Si", "Si", "Ge", "Ge", "Ge", "Ge", "Si", "Si", "Si", "Si", "Ge", "Ge", "Ge", "Ge", "Si", "Si", "Si", "Si", "Ge", "Ge", "Ge", "Ge", "Si", "Si", "Si", "Si", "Ge", "Ge", "Ge", "Ge", "Si", "Si", "Si", "Si", "Ge", "Ge", "Ge", "Ge", "Ge", "Ge", "Ge", "Ge", "Si", "Si", "Si", "Si", "Si", "Si", "Si", "Si", "Ge", "Ge", "Ge", "Ge", "Ge", "Ge", "Ge", "Ge", "Si", "Si", "Si", "Pd", "Si", "Si", "Si", "Si", "Si", "Pd", "Pd", "Pd", "Pd", "Pd", "Pd", "Pd", "Pd", "Pd", "Pd", "Zn", "Zn", "Zn", "Zn", "Zn", "Zn", "Zn", "Zn", "Zn", "Zn", "Pd", "Pd", "Pd", "Pd", "Pd", "Pd", "Pd", "Pd", "Pd", "Pd", "Zn", "Zn", "Zn", "Zn", "Zn", "Zn", "Zn", "Zn", "Zn", "Zn", "Pd", "Pd", "Pd", "Pd", "Pd", "Pd", "Pd", "Pd", "Pd", "Pd", "Zn", "Zn", "Zn", "Zn", "Zn", "Zn", "Zn", "Zn", "Zn", "Zn"], "cartesian_positions_angstrom": [[-10.129, 0.866, -16.797], [-10.123, 3.635, -16.78], [-13.46, 0.866, -16.611], [-13.474, 3.642, -16.582], [-0.975, 3.65, -16.316], [-6.848, 0.87, -16.712], [-3.843, 0.863, -16.405], [-6.849, 3.639, -16.662], [-0.96, 0.865, -16.281], [-3.84, 3.655, -16.325], [-11.721, 5.026, -15.283], [-11.719, 2.235, -15.212], [-8.558, 5.053, -15.237], [-8.562, 2.225, -15.233], [-14.95, 2.3, -14.968], [-14.967, 5.006, -14.904], [-5.462, 2.194, -14.911], [-5.49, 5.102, -14.866], [-2.405, 2.244, -14.632], [-2.352, 5.044, -14.527], [-13.23, 0.865, -13.583], [-7.132, 3.634, -13.577], [-13.192, 3.641, -13.532], [-10.194, 0.817, -13.575], [-10.222, 3.615, -13.6], [-4.09, 3.635, -13.185], [-7.272, 0.927, -13.233], [-0.535, 1.025, -13.161], [-4.077, 0.906, -12.982], [-2.187, 2.447, -12.01], [-9.006, 2.214, -12.065], [-11.742, 5.014, -12.118], [-5.741, 2.412, -11.934], [-14.438, 2.215, -12.022], [-15.396, 4.446, -11.966], [-8.595, 4.736, -11.91], [-2.169, 4.818, -11.622], [-5.84, 4.827, -11.36], [-3.923, 5.346, -9.964], [-2.017, 1.362, -9.841], [-5.799, 1.393, -9.77], [-11.717, 0.192, -9.846], [-13.78, 1.452, -9.811], [-9.664, 1.495, -9.796], [-0.015, 5.508, -9.799], [-7.786, 5.503, -9.751], [-11.757, 4.236, -7.922], [-1.987, 2.726, -7.852], [-13.726, 2.837, -7.873], [-5.853, 2.751, -7.802], [-9.793, 2.846, -7.845], [-3.909, 4.135, -7.876], [-0.041, 4.137, -7.838], [-7.806, 4.14, -7.796], [-11.764, 0.011, -5.899], [-7.843, 0.016, -5.87], [-3.91, -0.031, -5.901], [0.003, 0.002, -5.889], [-13.716, 1.411, -5.911], [-9.808, 1.406, -5.901], [-5.861, 1.363, -5.86], [-1.964, 1.372, -5.877], [-9.802, 2.772, -3.921], [-5.881, 2.772, -3.921], [-1.96, 2.772, -3.921], [-13.722, 2.772, -3.921], [-11.762, 4.158, -3.921], [-7.841, 4.158, -3.921], [-3.921, 4.158, -3.921], [0.0, 4.158, -3.921], [-7.841, 0.0, -1.96], [-3.921, 0.0, -1.96], [0.0, 0.0, -1.96], [-11.762, 0.0, -1.96], [-9.802, 1.386, -1.96], [-5.881, 1.386, -1.96], [-1.96, 1.386, -1.96], [-13.722, 1.386, -1.96], [-5.881, 2.772, 0.0], [-1.96, 2.772, 0.0], [-13.722, 2.772, 0.0], [-9.802, 2.772, 0.0], [-7.841, 4.158, 0.0], [-3.921, 4.158, 0.0], [0.0, 4.158, 0.0], [-11.762, 4.158, 0.0], [-3.921, 0.0, 1.96], [0.0, 0.0, 1.96], [-11.762, 0.0, 1.96], [-7.841, 0.0, 1.96], [-5.881, 1.386, 1.96], [-1.96, 1.386, 1.96], [-13.722, 1.386, 1.96], [-9.802, 1.386, 1.96], [-1.96, 2.772, 3.921], [-13.722, 2.772, 3.921], [-9.802, 2.772, 3.921], [-5.881, 2.772, 3.921], [-3.921, 4.158, 3.921], [0.0, 4.158, 3.921], [-11.762, 4.158, 3.921], [-7.841, 4.158, 3.921], [0.009, -0.007, 5.891], [-11.78, 0.001, 5.878], [-7.843, 0.015, 5.862], [-3.928, 0.012, 5.865], [-1.958, 1.381, 5.886], [-13.726, 1.407, 5.939], [-9.81, 1.39, 5.896], [-5.883, 1.406, 5.901], [-15.686, 4.127, 7.836], [-7.846, 4.18, 7.812], [-11.772, 4.148, 7.822], [-3.923, 4.178, 7.816], [-1.974, 2.769, 7.853], [-9.804, 2.784, 7.866], [-5.882, 2.79, 7.882], [-13.73, 2.745, 7.983], [-7.857, 5.625, 9.72], [-11.778, 5.58, 9.729], [-15.669, 5.517, 9.78], [-3.913, 5.58, 9.764], [-1.935, 1.384, 9.818], [-9.822, 1.452, 9.87], [-5.885, 1.431, 9.878], [-13.738, 1.367, 10.018], [-7.819, 4.254, 11.649], [-3.904, 4.07, 11.611], [-11.718, 4.285, 11.719], [-0.012, 4.207, 11.828], [-9.778, 2.852, 11.907], [-1.88, 2.613, 11.941], [-5.91, 2.782, 11.936], [-13.916, 1.121, 12.572], [-13.639, 3.394, 12.997], [-0.688, 0.781, 13.125], [-11.392, 0.472, 13.341], [-7.785, 0.468, 13.321], [-4.272, 5.588, 13.426], [-2.167, 4.437, 13.687], [-9.604, 1.826, 14.027], [-5.878, 1.699, 14.044], [-2.705, 1.674, 14.174], [-15.197, 4.662, 14.59], [-9.476, 4.599, 14.424], [-6.165, 4.466, 14.411], [-12.47, 4.587, 14.906], [-12.53, 1.874, 14.879], [-15.376, 1.928, 14.919], [-4.264, 3.212, 15.756], [-1.462, 3.296, 16.09], [-7.77, 3.083, 15.82], [-1.41, 0.391, 16.119], [-7.697, 0.415, 15.916], [-4.333, 0.4, 15.941], [-10.725, 3.171, 16.21], [-10.723, 0.465, 16.225], [-14.01, 0.439, 16.521], [-14.011, 3.284, 16.598], [-6.003, 1.824, 17.316], [-5.998, 4.559, 17.374], [-3.013, 1.825, 17.664], [-15.753, 4.612, 17.959], [-9.04, 4.567, 17.638], [-15.723, 1.84, 17.93], [-3.04, 4.585, 17.743], [-9.039, 1.799, 17.651], [-12.27, 1.829, 17.872], [-12.224, 4.607, 17.89], [-13.921, 0.433, 19.38], [-10.568, 0.437, 19.269], [-7.431, 0.424, 19.106], [-4.661, 0.447, 19.196], [-1.642, 0.453, 19.477], [-13.916, 3.219, 19.394], [-10.57, 3.196, 19.267], [-7.44, 3.191, 19.12], [-4.656, 3.182, 19.209], [-1.638, 3.197, 19.477], [-12.124, 4.59, 20.842], [-8.995, 4.587, 20.765], [-6.142, 4.586, 20.885], [-3.261, 4.59, 20.982], [-15.576, 4.592, 20.893], [-12.138, 1.815, 20.844], [-8.99, 1.812, 20.772], [-6.15, 1.81, 20.904], [-3.269, 1.816, 20.999], [-15.561, 1.818, 20.886], [-13.794, 0.431, 22.316], [-10.521, 0.443, 22.417], [-7.671, 0.429, 22.554], [-4.793, 0.424, 22.617], [-1.526, 0.437, 22.41], [-13.794, 3.2, 22.318], [-10.526, 3.189, 22.409], [-7.667, 3.206, 22.544], [-4.793, 3.206, 22.617], [-1.524, 3.195, 22.402]]}, "structure_relaxed_in_r2scan": {"lattice_angstrom": [[0.0, 5.545, 0.0], [-15.682, 0.0, 0.0], [-5.307, -1.808, 40.523]], "species": ["Pd", "Pd", "Pd", "Pd", "Pd", "Pd", "Pd", "Pd", "Pd", "Pd", "Zn", "Zn", "Zn", "Zn", "Zn", "Zn", "Zn", "Zn", "Zn", "Zn", "Pd", "Pd", "Pd", "Pd", "Pd", "Pd", "Pd", "Pd", "Pd", "Si", "Si", "Ge", "Si", "Si", "Ge", "Ge", "Pd", "Pd", "Si", "Ge", "Ge", "Si", "Ge", "Ge", "Si", "Si", "Ge", "Si", "Si", "Si", "Si", "Ge", "Ge", "Ge", "Si", "Si", "Si", "Si", "Ge", "Ge", "Ge", "Ge", "Si", "Si", "Si", "Si", "Ge", "Ge", "Ge", "Ge", "Si", "Si", "Si", "Si", "Ge", "Ge", "Ge", "Ge", "Si", "Si", "Si", "Si", "Ge", "Ge", "Ge", "Ge", "Si", "Si", "Si", "Si", "Ge", "Ge", "Ge", "Ge", "Si", "Si", "Si", "Si", "Ge", "Ge", "Ge", "Ge", "Si", "Si", "Si", "Si", "Ge", "Ge", "Ge", "Ge", "Ge", "Ge", "Ge", "Ge", "Si", "Si", "Si", "Si", "Si", "Si", "Si", "Si", "Ge", "Ge", "Ge", "Ge", "Ge", "Ge", "Ge", "Ge", "Si", "Si", "Si", "Pd", "Si", "Si", "Si", "Si", "Si", "Pd", "Pd", "Pd", "Pd", "Pd", "Pd", "Pd", "Pd", "Pd", "Pd", "Zn", "Zn", "Zn", "Zn", "Zn", "Zn", "Zn", "Zn", "Zn", "Zn", "Pd", "Pd", "Pd", "Pd", "Pd", "Pd", "Pd", "Pd", "Pd", "Pd", "Zn", "Zn", "Zn", "Zn", "Zn", "Zn", "Zn", "Zn", "Zn", "Zn", "Pd", "Pd", "Pd", "Pd", "Pd", "Pd", "Pd", "Pd", "Pd", "Pd", "Zn", "Zn", "Zn", "Zn", "Zn", "Zn", "Zn", "Zn", "Zn", "Zn"], "cartesian_positions_angstrom": [[-10.144, 0.853, -16.748], [-10.153, 3.622, -16.736], [-13.479, 0.856, -16.58], [-13.487, 3.625, -16.558], [-0.96, 3.626, -16.311], [-6.863, 0.851, -16.664], [-3.844, 0.84, -16.37], [-6.862, 3.619, -16.641], [-0.939, 0.848, -16.309], [-3.838, 3.633, -16.293], [-11.75, 5.019, -15.269], [-11.743, 2.229, -15.175], [-8.561, 5.023, -15.236], [-8.567, 2.213, -15.231], [-14.959, 2.279, -14.939], [-14.977, 4.987, -14.886], [-5.464, 2.171, -14.889], [-5.504, 5.067, -14.849], [-2.384, 2.209, -14.638], [-2.326, 5.016, -14.553], [-13.233, 0.864, -13.559], [-7.154, 3.59, -13.528], [-13.215, 3.649, -13.52], [-10.204, 0.818, -13.586], [-10.196, 3.619, -13.633], [-4.086, 3.618, -13.187], [-7.326, 0.869, -13.248], [-0.513, 0.968, -13.146], [-4.042, 0.881, -12.963], [-2.172, 2.398, -12.06], [-8.983, 2.244, -12.071], [-11.73, 4.986, -12.108], [-5.732, 2.339, -12.012], [-14.452, 2.236, -11.999], [-15.441, 4.4, -11.899], [-8.689, 4.732, -11.861], [-2.21, 4.774, -11.571], [-5.821, 4.8, -11.313], [-3.918, 5.39, -9.914], [-1.992, 1.387, -9.841], [-5.808, 1.416, -9.782], [-11.712, 0.186, -9.842], [-13.754, 1.479, -9.811], [-9.673, 1.536, -9.825], [0.029, 5.54, -9.769], [-7.818, 5.538, -9.755], [-11.75, 4.248, -7.904], [-1.97, 2.74, -7.832], [-13.717, 2.847, -7.86], [-5.864, 2.766, -7.791], [-9.794, 2.852, -7.842], [-3.906, 4.136, -7.866], [-0.027, 4.157, -7.825], [-7.817, 4.16, -7.811], [-11.761, 0.019, -5.891], [-7.84, 0.019, -5.871], [-3.911, -0.022, -5.894], [0.008, 0.009, -5.878], [-13.711, 1.417, -5.907], [-9.808, 1.41, -5.902], [-5.867, 1.366, -5.861], [-1.958, 1.372, -5.872], [-9.802, 2.772, -3.921], [-5.881, 2.772, -3.921], [-1.96, 2.772, -3.921], [-13.722, 2.772, -3.921], [-11.762, 4.158, -3.921], [-7.841, 4.158, -3.921], [-3.921, 4.158, -3.921], [0.0, 4.158, -3.921], [-7.841, 0.0, -1.96], [-3.921, 0.0, -1.96], [0.0, 0.0, -1.96], [-11.762, 0.0, -1.96], [-9.802, 1.386, -1.96], [-5.881, 1.386, -1.96], [-1.96, 1.386, -1.96], [-13.722, 1.386, -1.96], [-5.881, 2.772, 0.0], [-1.96, 2.772, 0.0], [-13.722, 2.772, 0.0], [-9.802, 2.772, 0.0], [-7.841, 4.158, 0.0], [-3.921, 4.158, 0.0], [0.0, 4.158, 0.0], [-11.762, 4.158, 0.0], [-3.921, 0.0, 1.96], [0.0, 0.0, 1.96], [-11.762, 0.0, 1.96], [-7.841, 0.0, 1.96], [-5.881, 1.386, 1.96], [-1.96, 1.386, 1.96], [-13.722, 1.386, 1.96], [-9.802, 1.386, 1.96], [-1.96, 2.772, 3.921], [-13.722, 2.772, 3.921], [-9.802, 2.772, 3.921], [-5.881, 2.772, 3.921], [-3.921, 4.158, 3.921], [0.0, 4.158, 3.921], [-11.762, 4.158, 3.921], [-7.841, 4.158, 3.921], [0.008, -0.0, 5.888], [-11.778, 0.005, 5.871], [-7.842, 0.011, 5.865], [-3.925, 0.012, 5.866], [-1.958, 1.384, 5.89], [-13.726, 1.41, 5.938], [-9.809, 1.387, 5.895], [-5.883, 1.4, 5.9], [-15.686, 4.142, 7.836], [-7.846, 4.167, 7.812], [-11.77, 4.156, 7.812], [-3.925, 4.172, 7.815], [-1.97, 2.784, 7.85], [-9.808, 2.79, 7.857], [-5.882, 2.788, 7.876], [-13.728, 2.762, 7.972], [-7.858, 5.608, 9.721], [-11.779, 5.583, 9.714], [-15.666, 5.538, 9.78], [-3.917, 5.569, 9.763], [-1.948, 1.384, 9.814], [-9.817, 1.448, 9.856], [-5.891, 1.422, 9.87], [-13.73, 1.387, 9.999], [-7.824, 4.236, 11.676], [-3.918, 4.06, 11.626], [-11.696, 4.281, 11.708], [-0.008, 4.192, 11.808], [-9.789, 2.822, 11.902], [-1.854, 2.598, 11.935], [-5.923, 2.746, 11.942], [-13.948, 1.166, 12.531], [-13.616, 3.419, 12.995], [-0.662, 0.752, 13.089], [-11.372, 0.474, 13.353], [-7.764, 0.516, 13.321], [-4.259, 5.603, 13.456], [-2.18, 4.415, 13.673], [-9.597, 1.828, 14.068], [-5.844, 1.71, 14.088], [-2.647, 1.667, 14.201], [-15.187, 4.647, 14.551], [-9.435, 4.591, 14.383], [-6.188, 4.477, 14.37], [-12.455, 4.587, 14.907], [-12.575, 1.876, 14.844], [-15.411, 1.911, 14.912], [-4.264, 3.223, 15.766], [-1.48, 3.29, 16.097], [-7.743, 3.092, 15.825], [-1.422, 0.374, 16.128], [-7.697, 0.427, 15.903], [-4.338, 0.405, 15.961], [-10.739, 3.169, 16.182], [-10.731, 0.46, 16.198], [-14.01, 0.426, 16.49], [-14.012, 3.272, 16.582], [-6.002, 1.822, 17.322], [-6.023, 4.556, 17.371], [-3.016, 1.825, 17.688], [-15.731, 4.611, 17.928], [-9.047, 4.562, 17.603], [-15.713, 1.836, 17.915], [-3.046, 4.59, 17.74], [-9.061, 1.802, 17.61], [-12.275, 1.821, 17.86], [-12.226, 4.604, 17.884], [-13.92, 0.431, 19.364], [-10.561, 0.431, 19.249], [-7.462, 0.423, 19.085], [-4.676, 0.433, 19.177], [-1.613, 0.438, 19.451], [-13.916, 3.218, 19.374], [-10.574, 3.198, 19.247], [-7.47, 3.19, 19.109], [-4.664, 3.194, 19.192], [-1.61, 3.213, 19.449], [-12.125, 4.59, 20.849], [-9.013, 4.584, 20.765], [-6.157, 4.585, 20.878], [-3.25, 4.592, 20.946], [-15.558, 4.593, 20.884], [-12.136, 1.815, 20.823], [-9.005, 1.814, 20.771], [-6.149, 1.811, 20.862], [-3.237, 1.816, 20.936], [-15.56, 1.823, 20.87], [-13.8, 0.44, 22.293], [-10.52, 0.441, 22.408], [-7.674, 0.434, 22.52], [-4.769, 0.437, 22.553], [-1.522, 0.436, 22.384], [-13.797, 3.194, 22.299], [-10.529, 3.186, 22.403], [-7.667, 3.194, 22.514], [-4.767, 3.195, 22.558], [-1.526, 3.201, 22.374]]}}], "notes_on_the_results": {"notes": ["in 1 of its 4 cells the two crystals have mixed, so the interface isn't abrupt: the barrier there is that of the mixed layer found, and not of the contact's own crystal and face, and the interface energy includes the heat of that reaction, as far as this thin cell and short search let it go", "the search could add or remove atoms at the chemical potentials given, as if from a reservoir, and the interface energy includes what that gained; had the two crystals been their only source, with pure elements left over, the same cells would give 1.30 J/m², or less if those elements reacted in turn"]}, "run_times": ["structure search with the learned potential PET-MAD, 4 runs (150 to 199 atoms): 1,160 to 1,568 s each on 16 vCPUs (AMD EPYC).", "r²SCAN relaxation in our DFT code, 4 runs (150 to 199 atoms): 233 to 467 s each on 16 vCPUs (AMD EPYC, Intel Xeon).", "r²SCAN single point in our DFT code (185 atoms): 478 s on 60 vCPUs (AMD EPYC).", "r²SCAN single point in our DFT code, 2 runs (150 to 187 atoms): 213 to 218 s each on 16 vCPUs (AMD EPYC).", "r²SCAN single point in our DFT code (199 atoms): 319 s on 60 vCPUs (AMD EPYC)."]}